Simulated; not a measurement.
{"formula": "Li3Pb", "space_group": "Fm-3m", "property": "orbital make-up of the electronic states", "method": {"name": "r²SCAN, with Löwdin's projections of the states", "program": "our DFT code", "known_error": "In our tests on 61 crystals, our DFT code and VASP agreed within 0.05 eV on a centre and 1 point on a share nine times in ten, but another choice of orbitals often changes a share by 10 to 60% of itself, and typically moves a centre by 0.1 eV, or by 0.3 for an early metal's d and 0.7 for a metal's p."}, "notes": ["Our DFT code projects the states on free atoms' orbitals, made orthogonal by Löwdin's method, and our own script averages over energy, so counts and shares are approximate.", "A shell's centre is the mean energy of the middle 80% of its filled states, over all its element's atoms, and its marks are the means around their 10% and 90% points. Its count includes its share of the bonds, so a formally empty shell has one too.", "Energies are from the Fermi level, and states are counted down to −17 eV. A shell may have gaps between its marks, so its centre is a mean and needn't be a level. Weight in a distant band can pull a mark far out, and the centre too.", "Densities of states are of both spins, and are converged to about 5%, except beside narrow peaks and in dips. Those at the Fermi level are averaged over about 0.1 eV, so beside a steep edge they take in its tail.", "The rest of the states lies in shells that aren't named, such as most elements' outer s, or in no orbital, as between the atoms. Most metals' empty p shells aren't projected on, so their neighbours' counts and shares take in part of that weight.", "These states are calculated without spin–orbit coupling, which would split Pb 6p."], "structure": {"cell": {"a": 6.665}, "sites": [["Li", "4a", 0, 0, 0], ["Li", "8c", 0.25, 0.25, 0.25], ["Pb", "4b", 0.5, 0.5, 0.5]], "relaxed_in": "r²SCAN", "starting_structure": "a measured one from the Crystallography Open Database"}, "values": {"filled_shells": {"Pb 6s": {"electrons_per_atom": 1.7, "centre_eV": -8.43, "lower_mark_eV": -8.8, "upper_mark_eV": -6.2}, "Pb 6p": {"electrons_per_atom": 3.9, "centre_eV": -1.51, "lower_mark_eV": -2.8, "upper_mark_eV": -0.3}}, "states_at_the_fermi_level_per_eV_per_atom": 0.31, "mean_states_per_eV_per_atom_in_ranges_from_the_fermi_level": {"−1.5 to 0 eV": 0.42, "−0.3 to 0 eV": 0.34, "0 to 0.3 eV": 0.3, "0 to 1.5 eV": 0.17}, "shares_at_the_fermi_level_percent": {"Pb 6p": 85, "Pb 6s": 1, "the rest": 14}, "states_at_the_fermi_level_per_eV_per_atom_of_its_element": {"Pb 6s": 0.018, "Pb 6p": 1.07}}, "ground_state": {"method": "r²SCAN", "program": "our DFT code", "energy_above_hull_meV_per_atom": 1, "magnetic_order": "none"}, "notes_on_the_results": {"notes": ["Within 1.5 eV of the Fermi level the density of states, per eV and atom and averaged over about 0.1 eV, is highest (0.49) at −1.30 eV. It stays above half of that from −2.23 to +0.42 eV, which reaches beyond those 1.5 eV. Within 1.5 eV of the Fermi level it is lowest (0.020) at +1.40 eV."]}, "run_times": {"this_property": ["Our DFT code, r²SCAN single point with density of states (4 atoms, 9×9×9 k-mesh, 17×17×17 k-mesh for the density of states): 6 s on 4 vCPUs (AMD EPYC)."]}}